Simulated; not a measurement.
{"formula": "AgGaSe2", "space_group": "I-42d", "property": "point defect", "of": {"defect": "Mg on Ga's site"}, "method": {"name": "r²SCAN supercell at one k-point, searched from several starting structures in PBEsol, corrected for its size, and set against HSE06's band edges", "program": "VASP 6.6.1, with our DFT code for the band edges and the permittivity, and pydefect 0.10.1 for the correction", "known_error": "Twenty-four acceptors' levels were 0.26 eV from measured ones on average, and mostly too deep; formation energies were 0.5 eV off for Schottky and Frenkel pairs, nearly all in halides, and a like calculation of neutral oxygen vacancies was 0.8 eV off."}, "notes": ["Charges from +1 to −1 were calculated, in a supercell of 48 atoms whose images lie 11.0 Å apart. There, at one mean-value k-point, away from Γ, VASP relaxed seven defect structures with PBEsol, and then, with r²SCAN, the best at each charge that the defect held. A relaxation stops, often at its first step in the second functional, once it is predicted to gain under 4 meV more in the first or 8 meV in the second, and that gain is counted. One that runs out of steps may have up to 50 meV left. The size correction (after Kumagai and Oba) uses a static permittivity of 10.6.", "Only the nearest neighbours are listed, so longer bonds may be left out.", "The remaining notes are on the crystal's structure and ground state.", "r²SCAN puts Cu's and Ag's filled d levels too high, so such a compound's gap is typically 0.6 to 1.1 eV too narrow, and can close."], "caution": "Some of these results are doubtful; see the notes after them.", "values": {"host_band_gap_eV": 1.4, "stable_charges": [0, -1], "further_charges_may_be_stable": true, "transition_levels": [{"charges": "0/-1", "above_valence_band_eV": null, "below_conduction_band_eV": null}], "formation_energy_with_fermi_level_at_valence_band_top_eV": {"+1": 1.52, "0": null, "-1": 0.97}, "formation_energy_with_fermi_level_in_mid_gap_eV": 0.27, "growth_for_these_energies": {"favours_the_defect": "most", "chemical_potentials_from_elements_at_0_K_eV": {"Mg": -2.91, "Ga": -1.9}, "in_equilibrium_with": ["solid Ag₉GaSe₆ from the Materials Project", "solid AgSe₂ (structure by analogy)", "solid MgSe from the Materials Project"]}}, "structure": {"cell": {"a": 6.016, "c": 10.995}, "sites": [["Ag", "4a", 0, 0, 0], ["Ga", "4b", 0, 0, 0.5], ["Se", "8d", 0.2823, 0.25, 0.125]], "relaxed_in": "r²SCAN", "starting_structure": "a measured one from the Crystallography Open Database"}, "ground_state": {"method": "r²SCAN", "program": "our DFT code", "energy_above_hull_meV_per_atom": 0, "magnetic_order": "none"}, "notes_on_the_results": {"notes": ["Aligned by the mean electrostatic potential, HSE06's valence-band top lies 0.36 eV below r²SCAN's, and its conduction-band bottom 0.23 eV above r²SCAN's, whose gap is 0.81 eV with the supercell's settings. Unless it is said below, a deep level stays put while those edges move, so its depth changes by that edge's shift.", "The level (0/−1) isn't settled: at a charge of 0, the search for a trapped hole found only one that has at most a quarter of its orbital on any one atom, and whose depth this method can't give. It isn't known whether the defect can turn positive.", "At a charge of −1, it has 4 Se at 2.52 Å, where Ga had 4 Se at 2.42 Å.", "At a charge of +1 it or the atoms near it can rearrange, but the best such structure that was found misses being stable by 0.60 eV where it comes nearest: it has 4 Se at 2.44 to 2.62 Å, where Ga had 4 Se at 2.42 Å, and lies 0.6 Å off the site, and 2 Se atoms have moved 0.8 Å off their sites.", "These further numbers aren't settled. At a charge of 0 the search for a trapped hole found one that is bound by 0.16 eV, but only 17% of it lies on its leading atom. The distortion that traps the hole costs 0.20 eV, so that its light would peak at 1.04 eV.", "These numbers aren't settled, and are only for information. With the Fermi level at the valence-band top, the formation energy came out at 0.92 eV or less at a charge of 0. A bound isn't a run's energy, but that of the next charge with a weakly bound carrier added.", "With the Fermi level less than 0.43 eV below the conduction-band bottom its energy is below zero, so it would form until it had pushed the Fermi level back."]}, "run_times": {"this_property": ["Our DFT code, r²SCAN single point (8 atoms, 75 k-points): 5 s on 4 vCPUs (Intel Xeon 6975P-C).", "Our DFT code, HSE06 single point with band energies (8 atoms, 75 k-points, bands at 2 k-points): 47 s on 16 vCPUs (AMD EPYC).", "Our DFT code, r²SCAN single point with band energies (8 atoms, 5×5×5 k-mesh, bands at 4 k-points): 12 s on 4 vCPUs (AMD EPYC).", "Our DFT code, r²SCAN DFPT Γ-point phonons, permittivity and Born charges with their ground state (8 atoms, 5×5×5 k-mesh, 5×5×5 k-mesh for the density and further k-points of its own for the field's response): 45 s on 16 vCPUs (AMD EPYC).", "pydefect, finite-size charge corrections, 9 runs: 2 to 3 s each on 4 vCPUs (AMD EPYC), summing to 20 s.", "Its runs, timed or not, include those on the perfect crystal, and any on an element, but not those behind its hull of competing phases."]}}